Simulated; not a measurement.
{"formula": "Ag2InGaSe4", "space_group": "I-4", "property": "point defect", "of": {"defect": "Mn on Ga's site"}, "method": {"name": "DD-RSH-CAM supercell at one k-point, with the atoms held where r²SCAN+rVV10 left them after a search in PBEsol, and corrected for its size", "program": "VASP 6.6.1, with our DFT code for the band gap and the permittivities, and pydefect 0.10.1 for the correction", "known_error": "Only four levels of V to Ni in semiconductors were checked, which were 0.5 eV from measured ones on average and up to 1.2."}, "notes": ["Charges from +4 to −4 were calculated, in a supercell of 48 atoms whose images lie 11.1 Å apart. There, at one mean-value k-point, away from Γ, VASP relaxed 47 defect structures with PBEsol, and then, with r²SCAN+rVV10, the best at each charge that the defect held. A relaxation stops, often at its first step in the second functional, once it is predicted to gain under 4 meV more in the first or 8 meV in the second, and that gain is counted. One that runs out of steps may have up to 50 meV left. The size correction (after Kumagai and Oba) uses a static permittivity of 10.7 to 11.0 by axis.", "VASP then ran DD-RSH-CAM on six of the defect's structures and on the perfect cell, with the atoms held. Those are the states that were stable in r²SCAN or might become so, with any other spin that lay lowest in PBEsol but that neither of the two could hold, and the hybrid hasn't tested any other charge. The valence-band top is the perfect cell's highest level, moved by r²SCAN's step from its k-point to the true top, and the gap of 1.6 eV is DD-RSH-CAM's by our DFT code. DD-RSH-CAM's share of exact exchange falls from 100% at short range to 12% at long range, which is the inverse of the crystal's electronic permittivity, and is half way between at 0.4 Å.", "The remaining notes are on the crystal's structure and ground state.", "r²SCAN+rVV10 puts Cu's and Ag's filled d levels too high, so such a compound's gap is typically 0.6 to 1.1 eV too narrow, and can close."], "caution": "Some of these results are doubtful; see the notes after them.", "structure": {"cell": {"a": 6.048, "c": 11.377}, "sites": [["Ag", "2a", 0, 0, 0], ["Ag", "2c", 0, 0.5, 0.25], ["In", "2b", 0, 0, 0.5], ["Ga", "2d", 0, 0.5, 0.75], ["Se", "8g", 0.2316, 0.2643, 0.6312]], "relaxed_in": "r²SCAN+rVV10", "starting_structure": "a calculated one from the Materials Project"}, "values": {"stable_charges": null, "transition_levels": null}, "ground_state": {"method": "r²SCAN+rVV10", "program": "our DFT code", "energy_above_hull_meV_per_atom": 1, "magnetic_order": "none"}, "notes_on_the_results": {"notes": ["Its levels in DD-RSH-CAM aren't settled, since at a charge of 0 a carrier has a wide orbital, which in so small a cell gains up to 0.2 eV too much by exchange with itself.", "Counting from the valence-band top, the study from r²SCAN+rVV10's energies, in HSE06's gap of 1.2 eV, has (+1/0) at 0.24 eV; (0/−1) at 0.57 eV. That puts (+1/0) 0.95 eV and (0/−1) 0.62 eV below HSE06's conduction-band bottom. Not all of that study's levels are settled.", "These further numbers aren't settled. By DD-RSH-CAM's own states, at +4, +2, +1, 0, −1 and −4, (0/−1) lies 0.28 eV above the valence-band top. The energy of so spread a hole depends on the cell. At its one k-point, the perfect crystal's highest filled level lies 0.22 eV below the valence-band top, and the hole gains up to 0.21 eV by exchange with itself."]}, "run_times": {"this_property": ["Our DFT code, r²SCAN DFPT permittivity and Born charges with their ground state (8 atoms, 200 k-points, further k-points of its own for the field's response): 78 s on 16 vCPUs (AMD EPYC).", "Our DFT code, RPA@r²SCAN dielectric matrix at one q-point with its ground state (8 atoms, 4 k-points, 868 empty bands, 150 eV screening cutoff): 17 s on 16 vCPUs (AMD EPYC).", "Our DFT code, DD-RSH-CAM single point (8 atoms, 75 k-points): 38 s on 16 vCPUs (AMD EPYC).", "Our DFT code, r²SCAN single point, 2 runs (8 atoms): 7 s (4×4×4 k-mesh) and 19 s (200 k-points) on 4 vCPUs (AMD EPYC).", "Our DFT code, r²SCAN single point with band energies, 2 runs (8 atoms, 5×5×5 k-mesh): 12 s (bands at 3 k-points) and 23 s (bands at 97 k-points) on 4 vCPUs (AMD EPYC).", "Our DFT code, HSE06 single point (8 atoms, 75 k-points): 30 s on 16 vCPUs (AMD EPYC).", "Our DFT code, r²SCAN single point with band energies (8 atoms, 5×5×5 k-mesh, bands at 4 k-points): 10 s on 4 vCPUs (AMD EPYC).", "Our DFT code, r²SCAN DFPT Γ-point phonons, permittivity and Born charges with their ground state (8 atoms, 200 k-points, further k-points of its own for the field's response): 5.1 min on 4 vCPUs (Intel Xeon 6975P-C).", "pydefect, finite-size charge corrections, 58 runs: 1 to 3 s each on 4 vCPUs, summing to 1.9 min.", "Its runs, timed or not, include those on the perfect crystal, and the semilocal search for the defect's structures."]}}